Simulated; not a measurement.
{"material": "amorphous Si₉₁Al₉ oxynitride with 47% N", "family": "silicate glasses and oxynitrides", "design": {"base": "Si", "second": "Al", "second_percent": 9, "third": null, "third_percent": 0, "fourth": null, "fourth_percent": 0, "nitrogen": 47}, "nominal_atomic_percent": {"Al": 3.48, "N": 28.8, "O": 32.48, "Si": 35.23}, "method": "One cell of this glass, which learned potentials quenched from the melt and DFT then relaxed. One cell's values scatter about the glass's. Springs kept the hot anions from pairing. So fast a quench leaves more disorder than a real glass has, and the composition may really crystallise or unmix. VASP then calculated the cells in r²SCAN+rVV10 at one k-point, without spin. A cell counts as relaxed if no force is over 0.15 eV/Å. A learned potential proposes how the ions follow a strain or a field, and directions in which it slides are pinned. That can leave one cell's modulus a fifth too high. The moduli are Voigt's averages, an upper bound. Neighbours are counted within 1.32 times the cation's usual distance to its three nearest anions, and their means are over the cations. The mean bond length averages each kind of bond's median. The formation energy is from the elements' crystals and molecules, whose runs had their own cutoff and k-meshes, with no correction. The electrons' responses are plain r²SCAN's. The spectrum is of independent electrons on a finer mesh, with the empty bands raised by HSE06's shift. Tauc's line is fitted where α is 30,000 to 200,000 per cm, and no gap is given where it ends well below the cells' lowest transitions. The index is at 633 nm, from ε∞ in a finite field, with that spectrum's dispersion.", "check_against_measurements": {"summary": "Against measurements on dense films and bulk glasses of oxides and oxynitrides, this method's mean error, and its root-mean-square error in a change, were: density 1% low and 5% (45 cases); Young's modulus 18% low and 21% (29 cases); index 1% high and 3% (34 cases); dielectric constant κ 3% low and 37% (76 cases); Tauc gap 13% low and 23% (31 cases, and 1 with no value). Over amorphous materials of all sorts, they were 1% high and 2% for 50 bond lengths, and 1% high and 13% for 53 coordination numbers. No formation energy or thermal conductivity was compared.", "properties": {"density": {"bar": "met", "least_change_taken_as_resolved": "12%"}, "Young's modulus": {"bar": "missed, with an error in a change of 21% (23% among films), against a bar of 11% and 64% for predicting no change", "least_change_taken_as_resolved": "26%"}, "refractive index": {"bar": "missed, with an error in a change of 4.1% among films, against a bar of 3.5% and 19% for predicting no change", "least_change_taken_as_resolved": "7%"}, "dielectric constant κ": {"bar": "missed, with an error in a change of 37% (45% among films), against a bar of 15% and 90% for predicting no change", "least_change_taken_as_resolved": "57%"}, "Tauc gap": {"bar": "missed, with an error in a change of 23%, against a bar of 9% and 39% for predicting no change", "least_change_taken_as_resolved": "26%"}, "mean bond length": {"bar": "missed, with an error in a change of 2.7% among films, against a bar of 2% and 22% for predicting no change", "least_change_taken_as_resolved": "4%"}, "mean coordination number": {"bar": "missed, with an error in a change of 13% (15% among films), against a bar of 10% and 69% for predicting no change", "least_change_taken_as_resolved": "17%"}}}, "atoms_in_the_cell": {"Al": 4, "N": 30, "O": 33, "Si": 36}, "density_g_per_cm3": 2.753, "youngs_modulus_gpa": 159.135, "mean_coordination": 4.05, "mean_bond_length_angstrom": 1.71, "formation_energy_ev_per_atom": -1.963, "bulk_modulus_gpa": 99.031, "shear_modulus_gpa": 64.575, "failures": [], "structure_from_the_learned_potential": {"cubic_cell_side_angstrom": 10.763, "positions_angstrom": {"Al": [[7.432, 9.764, 9.82], [0.067, 3.219, 0.83], [9.943, 6.643, 2.29], [9.743, 9.768, 0.718]], "N": [[6.331, 3.498, 10.05], [9.01, 0.188, 1.981], [2.173, 10.035, 5.455], [9.785, 1.696, 8.031], [5.038, 2.515, 7.56], [2.167, 8.5, 2.673], [10.241, 10.37, 6.921], [1.34, 8.502, 7.827], [0.902, 9.882, 0.514], [0.962, 5.723, 8.251], [3.023, 5.203, 3.384], [4.414, 8.395, 0.83], [1.518, 1.944, 0.88], [3.264, 1.978, 5.522], [4.195, 3.163, 1.402], [8.856, 7.103, 3.765], [6.843, 1.66, 0.75], [6.724, 7.304, 2.027], [3.207, 6.42, 6.436], [3.972, 1.907, 10.022], [0.964, 0.085, 3.003], [0.321, 8.574, 4.935], [7.565, 4.308, 5.01], [6.6, 6.916, 10.278], [8.417, 2.226, 6.0], [3.452, 10.621, 1.384], [2.216, 2.967, 7.943], [0.046, 3.676, 9.808], [9.546, 4.266, 7.488], [4.719, 4.459, 5.486]], "O": [[5.794, 10.25, 10.206], [3.454, 7.091, 8.73], [6.281, 0.22, 2.974], [5.735, 4.531, 3.073], [3.199, 9.73, 9.581], [9.986, 6.628, 6.322], [1.872, 4.267, 5.56], [4.503, 5.798, 1.152], [5.991, 6.865, 7.564], [5.919, 2.172, 4.902], [7.028, 4.261, 7.588], [4.641, 4.912, 8.483], [2.457, 4.19, 10.33], [6.995, 8.998, 4.383], [9.579, 0.539, 4.673], [6.208, 6.621, 4.605], [7.914, 2.216, 3.194], [8.707, 6.56, 8.553], [4.579, 9.032, 3.503], [9.067, 3.025, 0.946], [1.017, 6.438, 1.598], [10.335, 8.328, 1.775], [1.491, 7.823, 10.375], [9.002, 6.175, 0.917], [0.505, 2.036, 5.836], [0.938, 10.742, 9.037], [7.417, 8.805, 8.416], [8.266, 8.769, 0.341], [0.345, 6.075, 3.893], [3.394, 0.45, 7.577], [4.936, 10.571, 5.421], [0.606, 4.096, 2.262], [9.148, 10.523, 9.785]], "Si": [[10.173, 7.143, 4.82], [2.885, 2.786, 0.323], [3.446, 0.291, 5.947], [7.816, 7.214, 0.702], [10.096, 0.348, 3.227], [10.197, 0.18, 8.541], [4.33, 4.643, 2.277], [1.404, 5.369, 2.804], [4.308, 9.883, 10.718], [1.864, 2.781, 6.229], [5.732, 9.971, 4.129], [1.151, 8.163, 1.208], [4.761, 2.769, 5.867], [10.009, 5.877, 7.765], [7.465, 2.607, 4.658], [8.205, 3.85, 6.549], [7.882, 2.808, 10.612], [7.481, 1.01, 2.198], [9.573, 3.138, 8.826], [0.798, 9.377, 6.442], [5.348, 2.461, 0.26], [9.85, 1.245, 6.253], [3.68, 9.092, 2.186], [4.466, 6.319, 7.707], [3.612, 1.9, 8.331], [1.752, 0.339, 1.385], [5.782, 3.778, 8.457], [7.178, 7.237, 8.645], [3.176, 5.185, 5.205], [1.457, 4.18, 9.014], [1.626, 9.307, 9.539], [2.1, 6.97, 7.78], [7.217, 7.526, 3.676], [6.092, 5.026, 4.59], [5.44, 7.068, 0.838], [1.476, 9.435, 3.971]]}}, "structure_relaxed_by_dft": {"cubic_cell_side_angstrom": 10.763, "positions_angstrom": {"Al": [[7.411, 9.705, 9.813], [0.107, 3.243, 0.748], [9.943, 6.637, 2.284], [9.718, 9.728, 0.716]], "N": [[6.35, 3.35, 10.045], [8.966, 0.14, 2.004], [2.143, 10.072, 5.446], [9.598, 1.717, 8.165], [5.059, 2.494, 7.557], [2.155, 8.514, 2.658], [10.202, 10.408, 6.951], [1.359, 8.566, 7.811], [0.869, 9.899, 0.489], [1.031, 5.813, 8.221], [3.001, 5.183, 3.377], [4.432, 8.405, 0.835], [1.48, 1.958, 0.82], [3.252, 1.981, 5.523], [4.144, 3.154, 1.421], [8.842, 7.073, 3.755], [6.688, 1.625, 0.977], [6.716, 7.285, 2.023], [3.243, 6.437, 6.422], [3.934, 1.922, 10.022], [0.965, 0.118, 2.974], [0.292, 8.632, 4.905], [7.529, 4.298, 5.044], [6.604, 6.859, 10.267], [8.442, 2.222, 5.995], [3.444, 10.633, 1.37], [2.243, 3.042, 7.951], [0.114, 3.83, 9.754], [9.699, 4.328, 7.305], [4.704, 4.443, 5.49]], "O": [[5.802, 10.287, 10.213], [3.53, 7.121, 8.708], [6.26, 0.169, 3.127], [5.729, 4.495, 3.067], [3.194, 9.759, 9.58], [10.012, 6.749, 6.326], [1.862, 4.28, 5.558], [4.502, 5.778, 1.145], [6.056, 6.792, 7.517], [5.922, 2.147, 4.905], [7.177, 4.187, 7.708], [4.711, 4.902, 8.495], [2.508, 4.255, 10.36], [6.981, 8.937, 4.457], [9.611, 0.533, 4.662], [6.157, 6.603, 4.582], [7.944, 2.199, 3.212], [8.744, 6.509, 8.548], [4.546, 9.014, 3.533], [9.103, 2.916, 0.602], [1.024, 6.442, 1.578], [10.324, 8.314, 1.761], [1.5, 7.849, 10.353], [8.988, 6.105, 0.937], [0.487, 2.044, 5.966], [0.908, 0.043, 9.029], [7.417, 8.759, 8.402], [8.26, 8.712, 0.323], [0.348, 6.104, 3.885], [3.327, 0.485, 7.594], [4.911, 10.53, 5.516], [0.527, 4.123, 2.213], [9.104, 10.493, 9.802]], "Si": [[10.163, 7.192, 4.794], [2.851, 2.808, 0.317], [3.414, 0.292, 5.971], [7.807, 7.158, 0.705], [10.1, 0.329, 3.209], [10.147, 0.197, 8.579], [4.314, 4.641, 2.282], [1.383, 5.373, 2.788], [4.303, 9.882, 10.72], [1.875, 2.803, 6.236], [5.696, 9.888, 4.243], [1.15, 8.169, 1.191], [4.756, 2.755, 5.857], [10.083, 5.957, 7.73], [7.462, 2.604, 4.677], [8.248, 3.846, 6.54], [7.628, 2.752, 0.172], [7.443, 0.909, 2.344], [10.041, 3.213, 8.508], [0.776, 9.419, 6.426], [5.235, 2.383, 0.313], [9.823, 1.205, 6.218], [3.676, 9.101, 2.188], [4.511, 6.304, 7.68], [3.606, 1.922, 8.329], [1.737, 0.347, 1.354], [5.825, 3.74, 8.437], [7.203, 7.185, 8.633], [3.171, 5.198, 5.195], [1.583, 4.331, 9.005], [1.607, 9.358, 9.537], [2.168, 7.059, 7.755], [7.203, 7.493, 3.677], [6.066, 5.012, 4.585], [5.433, 7.058, 0.833], [1.476, 9.462, 3.951]]}}, "run_times": ["melt and quench on the learned potential PET-MAD-S 1.6 (with VASP's single points, to correct its pressure), 6 runs (98 to 103 atoms): 5,104 to 6,207 s each on 4 vCPUs (AMD EPYC).", "r²SCAN+rVV10 relaxation in VASP, 6 runs (98 to 103 atoms): 171 to 630 s each on 16 vCPUs (AMD EPYC, Intel Xeon).", "r²SCAN response to a field in VASP, 4 runs (98 to 103 atoms): 836 to 994 s each on 16 vCPUs (AMD EPYC).", "r²SCAN+rVV10 force constants in VASP, 4 runs (98 to 103 atoms): 359 to 651 s each on 16 vCPUs (AMD EPYC).", "r²SCAN+rVV10 elastic constants in VASP, 6 runs (98 to 103 atoms): 542 to 917 s each on 16 vCPUs (AMD EPYC, Intel Xeon).", "HSE06 levels in VASP, 4 runs (98 to 103 atoms): 90 to 147 s each on 16 vCPUs (AMD EPYC, Intel Xeon).", "r²SCAN optical spectrum in VASP, 4 runs (98 to 103 atoms): 350 to 588 s each on 16 vCPUs (AMD EPYC, Intel Xeon)."]}